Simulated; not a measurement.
{"formula": "Bi2Te3", "space_group": "R-3m", "property": "effective masses", "method": {"name": "r²SCAN+rVV10 without spin–orbit coupling or phonons, as the bare bands' conductivity masses, averaged over each edge's carriers at 300 K", "program": "The DFT code and BoltzTraP2 26.3.1", "known_error": "In our tests on two lead chalcogenides, of whose gaps spin–orbit coupling takes much, masses without it were about four times the measured ones or more."}, "notes": ["A carrier's mass is the harmonic mean over directions.", "The distance to the next band is the least at one k-point, among the states within 0.1 eV of the edge.", "Coordinates of k are in the reciprocal axes of the conventional cell.", "The remaining notes are on the crystal's structure and ground state.", "The ground state's two gaps alone don't show whether spin–orbit coupling has inverted the bands.", "Without spin–orbit coupling, the gap in r²SCAN+rVV10 of a compound of Pb, Bi or Po can be far wider than the real one, as it is in PbTe and Bi₂Te₃.", "With spin–orbit coupling a gap in r²SCAN+rVV10 is usually too narrow, unless the bands are inverted, so it needn't be nearer the real one than the gap without."], "caution": "Some of these results are doubtful; see the notes after them.", "structure": {"cell": {"a": 4.393, "c": 31.47}, "sites": [["Bi", "6c", 0, 0, 0.3982], ["Te", "3a", 0, 0, 0], ["Te", "6c", 0, 0, 0.2141]], "relaxed_in": "r²SCAN+rVV10", "starting_structure": "a measured one from the Crystallography Open Database"}, "values": {"electron_mass_mₑ": 0.17, "electron_masses_by_direction_mₑ": {"in the ab plane": 0.12, "along c": 0.67}, "electron_density_of_states_mass_mₑ": 0.19, "effective_density_of_conduction_states_at_300_K_per_cm3": 2.1e+18, "conduction_bottom_at": "Γ", "distance_to_the_next_conduction_band_eV": 0.27, "hole_mass_mₑ": 0.26, "hole_masses_by_direction_mₑ": {"in the ab plane": 0.2, "along c": 0.69}, "hole_density_of_states_mass_mₑ": 0.3, "effective_density_of_valence_states_at_300_K_per_cm3": 4.2e+18, "valence_top_at": "Γ", "distance_to_the_next_valence_band_eV": 0.4}, "measured": ["Measured: electron mass 0.58 m_e (tetradymite, density-of-states).", "Measured: electron mass 0.06 m_e (rhombohedral tetradymite, in the basal plane, quantum oscillations).", "Measured: electron mass 0.06 m_e (in the basal plane, cyclotron mass, B parallel to c).", "Measured: hole mass 0.2 m_e (300 K).", "Measured: hole mass 0.08 m_e (rhombohedral, quintuple-layer structure, in the basal plane, cyclotron resonance).", "Measured: hole mass 0.21 m_e (300 K).", "Measured: hole mass 0.09 m_e (in the basal plane, cyclotron mass, B parallel to c)."], "ground_state": {"method": "r²SCAN+rVV10", "program": "dft", "energy_above_hull_meV_per_atom": 0, "magnetic_order": "none"}, "notes_on_the_results": {"notes": ["Spin–orbit coupling, which is left out, takes much of HSE06's gap, so the real masses may be far from these, and even several times lighter.", "Spin–orbit coupling may invert these bands, which would make these masses false.", "With spin–orbit coupling the conduction bottom is at a point near k = (0, 0, 0.74), so the electrons' masses may differ from these.", "With spin–orbit coupling the valence top is at a point near k = (0, 0.07, 1.15), so the holes' masses may differ from these.", "The remaining notes are on the crystal's structure and ground state.", "Learned potentials relaxed some other structures of this formula and put them higher, and DFT didn't calculate them, so one may still be lower."]}, "run_times": {"this_property": ["r²SCAN+rVV10 single point with band energies (5 atoms, 144 k-points, bands at 48 k-points): 9 s on 4 vCPUs (AMD EPYC).", "r²SCAN+rVV10 single point with band energies, 5 runs (5 atoms, 144 k-points): from 6 s (bands at 256 k-points) to 17 s (bands at 320 k-points) on 16 vCPUs, summing to 58 s.", "BoltzTraP2, band interpolation and Boltzmann transport (5 atoms, 5 bands, 779 irreducible k-points): 40 s on 4 vCPUs (AMD EPYC).", "Together these used 19 vCPU-minutes."]}}